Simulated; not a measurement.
{"formula": "BaMg4Sn2", "space_group": "P4_2/mnm", "property": "electric field gradients and quadrupole couplings", "method": {"name": "r²SCAN", "program": "dft", "known_error": "In our tests on 74 crystals, 83 quadrupole couplings of various elements lay typically 10% from the measured ones, and within 25% four times in five, though small ones can be far off."}, "notes": ["The gradients are for atoms at rest. Vzz is the tensor's principal value of largest size. A coupling is the size of eQVzz/h, for the isotope's tabulated quadrupole moment Q (Stone, IAEA, INDC(NDS)-0833, 2021).", "Spin–orbit coupling is left out, which can move the gradients at and beside Sn. In our tests it moved some heavy elements' by next to nothing, and Bi's in Bi₂Se₃ by over half."], "caution": "Some of these results are doubtful; see the notes after them.", "structure": {"cell": {"a": 9.095, "c": 4.668}, "sites": [["Ba", "2a", 0, 0, 0], ["Mg", "8i", 0.158, 0.5866, 0], ["Sn", "4f", 0.2832, 0.2832, 0]], "relaxed_in": "r²SCAN", "starting_structure": "a calculated one from the Alexandria database"}, "values": {"sites": {"Ba": {"Vzz_1e21_V_per_m2": -2.67, "asymmetry": 0.35, "isotope": "137Ba", "quadrupole_coupling_size_MHz": 15.3, "highest_NQR_line_MHz": 7.79}, "Mg": {"Vzz_1e21_V_per_m2": 0.66, "asymmetry": 0.29, "Vzz_axis": "at right angles to c", "isotope": "25Mg", "quadrupole_coupling_size_MHz": 3.19, "highest_NQR_line_MHz": 0.941}, "Sn": {"Vzz_1e21_V_per_m2": 11.5, "asymmetry": 0.49}}}, "ground_state": {"method": "r²SCAN", "program": "dft", "energy_above_hull_meV_per_atom": 19, "magnetic_order": "none"}, "notes_on_the_results": {"notes": ["At Ba and Sn, a coarser mesh of k-points may change the gradient by up to a quarter, or by 0.04 × 10²¹ V/m² where it is small."]}, "run_times": {"this_property": ["r²SCAN single point with electric field gradients (14 atoms, 504 k-points): 13 s on 16 vCPUs (AMD EPYC).", "r²SCAN single point with electric field gradients (14 atoms, 224 k-points): 25 s on 4 vCPUs (AMD EPYC).", "Together these used 5.1 vCPU-minutes."]}}